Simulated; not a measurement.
{"formula": "CdGeIrO6", "space_group": "P-31c", "property": "magnetic ground state among collinear orders", "method": {"name": "r²SCAN", "program": "dft", "known_error": "On insulators without a U in our tests, it told rightly whether a magnet has a net moment or is an antiferromagnet in 124 of 135, missed measured ordered moments by 0.4 μB on average, and gave an order to 9 of 22 that really have none. Its competing phases and elements may have used any of our builds. Put on one zero, their energies agreed within 0.13 meV per atom in nine of ten, but about one magnetic run in fifty ended in another state."}, "notes": ["The moments are spins alone, and a site's is that within a sphere whose radius is about 0.4 of its atom's shortest bond. That holds only a third to three quarters of a 4d or 5d ion's spin.", "The values with spin–orbit coupling rest on a further run, with no atom moved and the spins started along c. All the others leave it out.", "The magnetic orders were compared without spin–orbit coupling, which is strong on Ir, and can change which is lowest."], "caution": "Some of these results are doubtful; see the notes after them.", "values": {"magnetic_order": "antiferromagnetic", "net_moment_μB_per_formula_unit": 0.0, "site_moments_μB": {"Ir": [1.03, -1.03], "O": [0.16, -0.16]}, "with_spin_orbit": {"sizes_of_spin_moments_μB": {"Ir": 0.95, "O": 0.15}}, "without_it_on_the_same_k_points": {"sizes_of_spin_moments_μB": {"Ir": 1.03, "O": 0.16}}, "list_of_orders": [{"order": "the ground state's order (spins opposed in 2/3 of the Ir–Ir pairs at 5.06 Å and 2/3 at 5.62 Å)", "energy_meV_per_magnetic_atom": -97}, {"order": "spins opposed in 2/3 of the Ir–Ir pairs at 5.06 Å and half at 5.62 Å", "energy_meV_per_magnetic_atom": -96}, {"order": "spins opposed in 2/3 of the Ir–Ir pairs at 5.06 Å and 1/3 at 5.62 Å", "energy_meV_per_magnetic_atom": -95}, {"order": "spins opposed in none of the Ir–Ir pairs at 5.06 Å and all at 5.62 Å", "energy_meV_per_magnetic_atom": -13.1}, {"order": "parallel spins", "energy_meV_per_magnetic_atom": 0}]}, "structure": {"cell": {"a": 5.058, "c": 9.579}, "sites": [["Cd", "2b", 0, 0, 0], ["Ge", "2c", "1/3", "2/3", 0.25], ["Ir", "2d", "2/3", "1/3", 0.25], ["O", "12i", 0.0047, 0.3704, 0.1419]], "relaxed_in": "r²SCAN", "starting_structure": "a calculated one from the Alexandria database"}, "ground_state": {"method": "r²SCAN", "program": "dft", "energy_above_hull_meV_per_atom": 41}, "notes_on_the_results": {"notes": ["By their coarse meshes of k-points, the list's energies can be several meV off.", "The magnetic order is undecided, since the states that were compared may fill their orbitals differently. The values are for the one that ends lowest. Spins are opposed in 2/3 of the Ir–Ir pairs at 5.06 Å and in 2/3 at 5.61 Å. The spins form alternating (110) layers, 2.5 Å apart.", "This is the lowest state found from seven collinear starts. The list's distances and energies, per Ir, are from rougher runs with fewer k-points, on the structure relaxed from parallel spins. With the two compared states relaxed and with the full k-points, this state lies 98 meV per Ir below parallel spins. The list leaves out further states, from −6.7 up. In the list, the state at 0 is a metal.", "This order drops a symmetry axis through the Ir ions, whose partly filled d level can then take a filling of its orbitals that parallel spins may have missed. So its difference from parallel spins may not be a coupling of the spins, and the order is in doubt.", "Without a U, the gap in r²SCAN of a compound with moments on an open d shell can be several times too narrow."]}}